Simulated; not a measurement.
{"series": "Loss of Et from TiEt3Z as a radical, in the gas", "what_changes": "the ligand Z, which stays", "about": "These values are gathered from the members' own records, and the series may have further members that aren't given here. A pair of members is compared in the methods that have both. The methods disagree on it if two put it in opposite orders, each by more than any stated margin, and it's otherwise too close to tell if one is within that margin. Signs are counted likewise. A percentage is null where the mean size is within the margin. Agreement between methods doesn't show that they're right.", "quantities": [{"quantity": "the reaction's enthalpy at 298 K, in kJ/mol", "methods_and_checks": ["Single points, in Gaussian bases, on PBE0-D3(BJ) structures, with shared vibrational and spin–orbit terms. CCSD(T) is in a triple-zeta basis, with MP2's correction to quadruple zeta. A member may never have been made. The check that follows covers only the members that are marked as within it. On 30 measured transition metals' bond enthalpies (nearly all to F, Cl or methyl, and none of them to Zr or Hf), ωB97M-V is off by a mean of 18 kJ/mol (4.8%), and passes the marks that were set beforehand."], "members": [{"member": "TiCpEt3 (Z = Cp)", "note": "It's within the check.", "ωB97M-V": 202.5, "PBE0-D3(BJ)": 196.9, "r²SCAN-D4": 198.7, "ωB97M(2)": 217.5, "CCSD(T)": 222.9}, {"member": "Ti(MeCp)Et3 (Z = MeCp, methylcyclopentadienyl)", "note": "It's within the check.", "ωB97M-V": 203.1, "PBE0-D3(BJ)": 202.3, "r²SCAN-D4": 208.8, "ωB97M(2)": 219.8, "CCSD(T)": 225.0}, {"member": "Ti(C5Me5)Et3 (Z = C5Me5, pentamethylcyclopentadienyl)", "note": "It's within the check.", "ωB97M-V": 203.2, "PBE0-D3(BJ)": 195.3, "r²SCAN-D4": 195.9, "ωB97M(2)": 217.6}, {"member": "TiEt4 (Z = Et)", "note": "It's within the check.", "ωB97M-V": 244.9, "PBE0-D3(BJ)": 240.2, "r²SCAN-D4": 241.5, "ωB97M(2)": 255.9, "CCSD(T)": 261.6}], "agreement": {"margin": 4.0, "all methods": {"on_each_member's_sign": {"agree": 4, "disagree": 0}, "on_each_pair's_order": {"agree": 3, "disagree": 0, "too_close_to_tell": 3}}, "PBE0-D3(BJ) against ωB97M-V": {"on_each_member's_sign": {"agree": 4, "disagree": 0}, "on_each_pair's_order": {"agree": 3, "disagree": 0, "too_close_to_tell": 3}, "mean_difference": -4.75, "mean_absolute_difference_as_percent_of_the_mean_size": 2.2, "mean_absolute_difference_in_changes_between_members_as_percent_of_their_mean_size": 17.4}, "r²SCAN-D4 against ωB97M-V": {"on_each_member's_sign": {"agree": 4, "disagree": 0}, "on_each_pair's_order": {"agree": 3, "disagree": 0, "too_close_to_tell": 3}, "mean_difference": -2.2, "mean_absolute_difference_as_percent_of_the_mean_size": 2.4, "mean_absolute_difference_in_changes_between_members_as_percent_of_their_mean_size": 31.0}, "ωB97M(2) against ωB97M-V": {"on_each_member's_sign": {"agree": 4, "disagree": 0}, "on_each_pair's_order": {"agree": 3, "disagree": 0, "too_close_to_tell": 3}, "mean_difference": 14.3, "mean_absolute_difference_as_percent_of_the_mean_size": 6.7, "mean_absolute_difference_in_changes_between_members_as_percent_of_their_mean_size": 13.9}, "CCSD(T) against ωB97M-V": {"on_each_member's_sign": {"agree": 3, "disagree": 0}, "on_each_pair's_order": {"agree": 2, "disagree": 0, "too_close_to_tell": 1}, "mean_difference": 19.7, "mean_absolute_difference_as_percent_of_the_mean_size": 9.1, "mean_absolute_difference_in_changes_between_members_as_percent_of_their_mean_size": 12.3}}}, {"quantity": "the length of the bond that breaks, in Å", "methods_and_checks": ["Relaxed in PBE0-D3(BJ), in the DFT code. On 33 measured gas-phase bond lengths, PBE0-D3(BJ) is off by a mean of 0.009 Å (0.5%), and passes the marks that were set beforehand."], "members": [{"member": "TiCpEt3 (Z = Cp)", "PBE0-D3(BJ)": 2.094}, {"member": "Ti(MeCp)Et3 (Z = MeCp, methylcyclopentadienyl)", "PBE0-D3(BJ)": 2.095}, {"member": "Ti(C5Me5)Et3 (Z = C5Me5, pentamethylcyclopentadienyl)", "PBE0-D3(BJ)": 2.105}, {"member": "TiEt4 (Z = Et)", "PBE0-D3(BJ)": 2.074}]}]}